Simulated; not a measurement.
{"formula": "KMgNiIO6", "space_group": "P312", "property": "effective masses", "method": {"name": "r²SCAN without spin–orbit coupling or phonons, as the bare bands' conductivity masses, averaged over each edge's carriers at 300 K", "program": "The DFT code and BoltzTraP2 26.3.1", "known_error": "We have no test on magnets or on bands as narrow as its holes', whose masses depend strongly on the functional, and whose real carriers often hop as small polarons."}, "notes": ["A carrier's mass is the harmonic mean over directions.", "The distance to the next band is the least at one k-point, among the states within 0.1 eV of the edge.", "A density-of-states mass is that of one band with both spins which would hold as many carriers.", "Spin–orbit coupling on its heavy atoms can change the masses markedly.", "The moments are held in their order, which a real crystal may have lost at 300 K. Another order, even of nearly the same energy, can halve or double a heavy mass.", "Values are capped at 50 mₑ. A heavier mass is only rough, and the interpolation's noise can make it far too light.", "The remaining notes are on the crystal's structure and ground state.", "r²SCAN can choose the wrong magnetic order, or give one to a crystal that really has none."], "caution": "The crystal's structure or ground state is in some doubt; see the notes after the results.", "values": {"electron_mass_mₑ": 0.76, "electron_masses_by_direction_mₑ": {"in the ab plane": 0.67, "along c": 1.0}, "electron_density_of_states_mass_mₑ": 0.48, "effective_density_of_conduction_states_at_300_K_per_cm3": 8.3e+18, "conduction_bottom_at": "Γ", "distance_to_the_next_conduction_band_of_its_spin_eV": 0.95, "distance_to_the_conduction_bottom_of_the_other_spin_eV": 0.09, "hole_mass_mₑ": 8.7, "hole_masses_by_direction_mₑ": {"in the ab plane": 5.8, "along c": "over 50"}, "hole_density_of_states_mass_mₑ": 9.9, "effective_density_of_valence_states_at_300_K_per_cm3": 7.8e+20, "valence_top_at": "Γ", "distance_to_the_next_valence_band_of_its_spin_eV": 0.0, "distance_to_the_valence_top_of_the_other_spin_eV": 0.06}, "structure": {"cell": {"a": 5.19, "c": 6.475}, "sites": [["K", "1a", 0, 0, 0], ["Mg", "1b", 0, 0, 0.5], ["Ni", "1d", "1/3", "2/3", 0.5], ["I", "1f", "2/3", "1/3", 0.5], ["O", "6l", 0.3601, 0.0267, 0.6593]], "relaxed_in": "r²SCAN", "starting_structure": "a calculated one from the Materials Project"}, "ground_state": {"method": "r²SCAN", "program": "dft", "energy_above_hull_meV_per_atom": 11, "magnetic_order": "ferromagnetic", "kind_of_order_is_decided_in_this_method": false}, "notes_on_the_results": {"notes": ["Holes, whose edge lies at Γ: 5.84 mₑ in the ab plane and 310 along c, with a harmonic mean of 8.68. Their density-of-states mass, that of one band with both spins which would hold as many carriers as all their valleys do, is 9.86 mₑ. Two bands of one spin meet at the edge, to within 5 meV. The other spin's edge lies about 0.06 eV lower.", "The remaining notes are on the crystal's structure and ground state.", "Learned potentials relaxed some other structures of this formula and put them higher, and DFT didn't calculate them, so one may still be lower.", "The magnetic order is undecided, since the lowest states are too close to rank with confidence.", "Without a U, the gap in r²SCAN of a compound with moments on an open d shell can be several times too narrow."]}, "run_times": {"this_property": ["r²SCAN single point with band energies, 5 runs (10 atoms, 384 k-points, spin-polarised): from 11 s (bands at 125 k-points) to 26 s (bands at 320 k-points) on 16 vCPUs, summing to 92 s.", "r²SCAN single point with band energies (10 atoms, 384 k-points, bands at 1 k-point, spin-polarised): 39 s on 4 vCPUs (Intel Xeon).", "BoltzTraP2, band interpolation and Boltzmann transport (10 atoms, 7 bands, 185 irreducible k-points): 8 s on 4 vCPUs (AMD EPYC).", "Together these used 28 vCPU-minutes."]}}